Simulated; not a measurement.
{"formula": "La2Zn2Sn3", "space_group": "Cmcm", "property": "optical response and colour of a metal", "method": {"name": "r²SCAN", "program": "dft", "known_error": "In our tests on 21 metals, its reflectance near 633 nm missed the measured one by 4 percentage points in the median, but by 19 to 28 in copper, TiN and AuAl₂, and in an earlier test by 38 in VN."}, "notes": ["The spectrum is that of independent particles, without local fields or spin–orbit coupling. The free electrons' damping isn't calculated, but taken as 0.1 eV. The transitions between bands are smeared by 0.1 eV, and their lifetimes, which would smooth peaks and dips, are left out.", "A reflectance is a flat surface's at normal incidence, and the colour is that of its mirror reflection in daylight. They and ε are means over polarisations. The film is free-standing and has that mean ε, and the sunlight is AM1.5G. The sphere is far smaller than the wavelength, and a value for a range is a mean over photon energy.", "r²SCAN misplaces the f levels of La, so the transitions from or to them are unreliable.", "The lowest plasmon is taken as the first energy at which ε₁ rises through zero with an ε₂ under 2, or under 5 if that zero is sharp. The strongest peak of energy loss can lie far higher. Over 8 eV ε₁ often grazes zero, so the plasmon can be many eV wide, and another zero could have counted. Its energy hasn't been tested against measurement."], "values": {"unscreened_plasma_energy_of_free_electrons_eV": 2.35, "least_unscreened_plasma_energy_over_polarisations_eV": 2.12, "polarisation_of_plasmon_and_onset": "along a", "lowest_plasmon_eV": 13.08, "interband_onset_eV": null, "reflectance_percent": {"450 nm": 54, "550 nm": 56, "633 nm": 56, "650 nm": 56}, "permittivity_at_633_nm": {"ε1": 3.0, "ε2": 25}, "interband_ε2": {"0.5 eV": 66, "0.75 eV": 51, "1 eV": 38, "1.25 eV": 28, "1.5 eV": 24, "2 eV": 25, "3 eV": 18, "5 eV": 6.7}, "colour_CIELAB": {"L*": 80, "a*": 0, "b*": 1, "C*": 1}, "sunlight_absorbed_by_an_opaque_piece_percent": 42, "daylight_through_a_10_nm_film_percent": 19, "width_of_hyperbolic_range_eV": 0.0, "absorption_of_a_small_sphere_in_water_um2_per_um3": {"400 to 700 nm": 13, "700 to 1350 nm": 4.8}, "mean_interband_ε2_from_800_to_2500_nm": 40}, "structure": {"cell": {"a": 4.702, "b": 21.54, "c": 7.18}, "sites": [["La", "4c", 0, 0.0348, 0.25], ["La", "4c", 0, 0.836, 0.25], ["Zn", "8f", 0, 0.3061, 0.5484], ["Sn", "4c", 0, 0.2119, 0.25], ["Sn", "8f", 0, 0.4277, 0.049]], "relaxed_in": "r²SCAN", "starting_structure": "a calculated one from the Alexandria database"}, "ground_state": {"method": "r²SCAN", "program": "dft", "energy_above_hull_meV_per_atom": 66, "magnetic_order": "none"}, "notes_on_the_results": {"notes": ["The free electrons' plasma energy is 2.35 eV (2.7 along a, 2.1 along b and 2.1 along c). The plasmon is given for light polarised along a, where the crystal conducts best. That polarisation's ε₁ first rises through zero at 1.36 eV, but with an ε₂ of 22 that is too damped to count as a plasmon. The lowest zero that is sharp, or has little loss, is the plasmon at 13.08 eV.", "For light polarised along a, the ε₂ of the transitions between bands is already over 1 at 0.3 eV, the lowest energy that is looked at, so no onset is given. A clear window, in which it stays under 1 just above the plasmon, is looked for only where the plasmon lies under 5 eV.", "At 633 nm, by axis, ε is 3.7 + 22i along a, −5.1 + 26i along b and 10 + 28i along c. Depending on the polarisation, it reflects 53% along a, 62% along b and 55% along c, a contrast of 9 points.", "The absorption of a small sphere of it in water has no strong, clear peak between 0.5 and 5 eV, but rises to 75 μm² per μm³ by 5 eV. The sphere's plasmon needs ε₁ near −3.5 and a small ε₂.", "From 0.3 eV, the lowest energy that is looked at, to 1.38 eV, ε₁ is negative for one polarisation and positive for another, and that is the widest of several such stretches. But to count as hyperbolic it has to be larger in size than ε₂ in both, and no such range is 0.05 eV wide. Within that stretch it comes nearest at 0.72 eV, where ε is −17 + 54i along a, 16 + 60i along b and 14 + 47i along c."]}, "run_times": {"this_property": ["r²SCAN single point with independent-particle optics (14 atoms, 162 k-points, 237 bands, k·p interpolation between the k-points): 8.7 min on 4 vCPUs (Intel Xeon)."]}}